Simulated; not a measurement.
{"formula": "MgAg6Sn", "space_group": "P4/mmm", "property": "relaxed structure and formation energy", "method": {"name": "r²SCAN", "program": "dft", "known_error": "On alloys and other crystals with few anions or none in our tests, it missed measured formation enthalpies by 0.05 eV per atom and volumes by 1.5% on average. Its competing phases and elements may have used any of our builds. Put on one zero, their energies agreed within 0.13 meV per atom in nine of ten, but about one magnetic run in fifty ended in another state."}, "notes": ["A learned potential took the relaxation's first steps, and DFT finished it. No distortion of lower symmetry was looked for, except any that an order of spins or orbitals brings, so the crystal may be unstable against one.", "The values with spin–orbit coupling rest on a further run, with no atom moved. All the others leave it out.", "The hull is built from a list of measured and predicted phases of these elements, in the same method. Most of those were relaxed by a learned potential and then loosely by DFT, which in a few left the potential's cell as it was.", "In our tests the cohesive energies of 22 transition metals missed by 0.4 eV per atom on average, and a compound carries its elements' errors in proportion.", "The states at the Fermi level are averaged over about 0.1 eV.", "A label such as Ag1 counts that element's sites, in the structure's order.", "The formation energy is relative to hcp Mg, fcc Ag and grey Sn.", "Our list of phases has no other structure of this formula, so none was compared.", "r²SCAN puts grey tin, the reference for Sn, about 0.1 eV per atom too far below white tin, the metal (against the real difference in Mehl et al., arXiv:2010.07168). So a metal's formation energy can be about 0.1 eV too high for each Sn atom, as our fit to measured intermetallics also finds, with a wide scatter. That changes its energy above the hull only where elemental Sn is a competing phase."], "structure": {"cell": {"a": 5.86, "c": 4.218}, "sites": [["Mg", "1a", 0, 0, 0], ["Ag", "2f", 0, 0.5, 0], ["Ag", "4k", 0.2453, 0.2453, 0.5], ["Sn", "1c", 0.5, 0.5, 0]], "relaxed_in": "r²SCAN", "before_relaxation": {"source": "a calculated one from the Alexandria database", "space_group": "P4/mmm", "cell": {"a": 5.849, "c": 4.367}, "sites": [["Mg", "1a", 0, 0, 0], ["Ag", "2f", 0, 0.5, 0], ["Ag", "4k", 0.2452, 0.2452, 0.5], ["Sn", "1c", 0.5, 0.5, 0]]}}, "values": {"formation_energy_eV_per_atom": -0.039, "energy_above_hull_meV_per_atom": 27, "cohesive_energy_eV_per_atom": 2.81, "band_gap_eV": 0.0, "states_at_fermi_level_per_eV_per_atom": 0.3, "unenhanced_sommerfeld_coefficient_mJ_per_K2_per_mol_of_atoms": 0.7, "density_g_per_cm3": 9.06, "volume_Å3_per_atom": 18.1, "magnetic_order": "none", "formation_energy_with_spin_orbit_eV_per_atom": -0.039, "band_gap_with_spin_orbit_eV": 0.0, "states_at_fermi_level_with_spin_orbit_per_eV_per_atom": 0.3, "dimensions_of_bonding": 3, "is_polar": false, "nearest_neighbours_Å": {"Ag–Ag": 2.87, "Ag–Sn": 2.93, "Mg–Ag": 2.93}, "neighbours": {"Mg": "12 Ag at 2.93 Å [cuboctahedron]", "Ag1": "2 Mg at 2.93 Å, 2 Sn at 2.93 Å and 8 Ag at 2.96 Å [cuboctahedron]", "Ag2": "8 Ag (2 at 2.87, 4 at 2.96 and 2 at 2.99 Å), 2 Mg at 2.93 Å and 2 Sn at 2.98 Å [cuboctahedron]", "Sn": "12 Ag (4 at 2.93 and 8 at 2.98 Å) [cuboctahedron]"}, "lowest_mixture_of_other_formulas": [{"formula": "Mg3Ag13", "space_group": "P4mm", "share_of_atoms": 0.667, "formation_energy_eV_per_atom": -0.098, "structure_is_by_analogy": true}, {"formula": "Ag", "share_of_atoms": 0.208}, {"formula": "Sn", "share_of_atoms": 0.125}], "energy_above_that_mixture_meV_per_atom": 27}, "notes_on_the_results": {"notes": ["The relaxed crystal is itself among the listed phases, one from Alexandria.", "No lower state came from starting with parallel spins."]}, "run_times": {"relaxation_and_ground_state": ["The learned potential PET-MAD, first guess at the structure, which DFT may not use (8 atoms): 12 s on 4 vCPUs (Intel Xeon).", "r²SCAN single point, 5 runs (8 atoms): from 9 s (216 k-points, light settings) to 16 s (588 k-points) on 4 vCPUs (AMD EPYC), summing to 62 s.", "r²SCAN relaxation (8 atoms, 250 k-points, 5 steps): 16 s on 4 vCPUs (AMD EPYC).", "r²SCAN single point with band energies (8 atoms, 300 k-points, bands at 163 k-points): 17 s on 4 vCPUs (AMD EPYC).", "r²SCAN single point with density of states (8 atoms, 175 k-points, 1,400-point k-mesh for the density of states): 16 s on 4 vCPUs (AMD EPYC).", "r²SCAN+SOC single point with density of states (8 atoms, 175 k-points, 1,400-point k-mesh for the density of states): 19 s on 16 vCPUs (AMD EPYC).", "Together these used 13 vCPU-minutes."]}}